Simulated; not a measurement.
{"formula": "GeO2", "space_group": "P4_2/mnm", "property": "relaxed structure and ground state", "method": {"name": "r²SCAN0", "program": "dft", "in_general": "The crystal is relaxed with density functional theory in a plane-wave PAW code, using r²SCAN0, a hybrid of r²SCAN with a quarter of exact exchange, with spin. DFT starts from a learned potential's guess (PET-MAD or PET-OMat) where that lies near the starting structure, and from the starting structure too where the guess goes far. A few collinear magnetic orders are tried wherever a moment survives, and the relaxation keeps the starting symmetry unless such an order lowers it. All this is at 0 K, for perfectly ordered crystals, without zero-point energy, spin–orbit coupling, a Hubbard U or long-range dispersion forces. Here r²SCAN relaxes each crystal first and searches its magnetic orders. r²SCAN0 then relaxes it again on a coarser k-mesh, and its energy is corrected to the usual mesh by the change that r²SCAN shows between the two. In HSE06, where we tested it, that leaves an error of about 2 meV per atom in an insulator, and up to 20 in a metal. Where both functionals give a crystal no moments and a gap of over 0.15 eV, and r²SCAN shows that the coarser mesh displaces its structure, that is corrected in the same way."}, "values": {"volume_Å3_per_atom": 9.05, "density_g_per_cm3": 6.4, "formation_energy_eV_per_atom": -1.857, "band_gap_eV": 5.43, "least_direct_gap_eV": 5.43, "magnetic_order": "none"}, "structure": {"cell": {"a": 4.37, "c": 2.844}, "sites": [["Ge", "2a", 0, 0, 0], ["O", "4f", 0.3057, 0.3057, 0]], "relaxed_in": "r²SCAN0", "starting_structure": "a measured one from the Crystallography Open Database", "before_relaxation": {"space_group": "P4_2/mnm", "cell": {"a": 4.397, "c": 2.863}, "sites": [["Ge", "2a", 0, 0, 0], ["O", "4f", 0.3063, 0.3063, 0]]}}, "measured": ["Measured at an unlisted temperature: a = 4.397 Å and c = 2.863 Å (Haines et al., Physics and Chemistry of Minerals, 2000; COD 9006849). The relaxed volume is 1.9% smaller. In the measured cell, the relaxed fractional coordinates put every atom within 0.01 Å of its measured place."], "notes_on_the_results": {"notes": ["Relaxed GeO₂: space group P4_2/mnm, 6 atoms in the primitive cell, 9.05 Å³ per atom, 6.40 g/cm³", "Neighbours: Ge has 6 O (4 at 1.86 and 2 at 1.89 Å) [GeO₆ octahedron, angles 80 to 100°]. O has 3 Ge (2 at 1.86 and 1 at 1.89 Å). The shortest Ge–Ge distance is 2.84 Å.", "Formation energy: −1.857 eV per atom, from Ge (space group Fd-3m) and O₂ molecules.", "Magnetism: no moments.", "r²SCAN had relaxed the crystal to 9.31 Å³ per atom.", "Band gap (r²SCAN0): 5.43 eV, direct, at Γ. On this structure r²SCAN's gap is 2.93 eV, and direct."]}, "run_times": {"this_calculation": ["r²SCAN single point, 4 runs (6 atoms): from 1 s (108 k-points) to 9 s (160 k-points, spin-polarised) on 4 vCPUs, summing to 19 s.", "r²SCAN relaxation (6 atoms, 160 k-points, 5 steps): 5 s on 4 vCPUs (AMD EPYC).", "r²SCAN0 relaxation (6 atoms, 108 k-points, 5 steps): 50 s on 16 vCPUs (AMD EPYC).", "r²SCAN single point with band energies, 2 runs (6 atoms, 160 k-points): 2 s (bands at 3 k-points) and 4 s (bands at 118 k-points) on 4 vCPUs (Intel Xeon).", "r²SCAN0 single point (6 atoms, 250 k-points): 6 s on 16 vCPUs (AMD EPYC).", "Together these used 17 vCPU-minutes."]}}